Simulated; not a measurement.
{"formula": "KBeGaBr4", "space_group": "P2_1/m", "property": "refractive index and optical absorption", "method": {"name": "r²SCAN+rVV10 by independent particles, moved to HSE06's gap, without excitons, local fields, phonons or spin–orbit coupling", "program": "dft", "known_error": "In our tests on 54 crystals with direct gaps over 1.2 eV, it missed the refractive index measured below the gap by 3% on average, while Abbe numbers were about a quarter too high, and absorption near the edge was often only half the measured."}, "notes": ["The onsets rest on HSE06's gap, which is too narrow in such halides, and leave out excitons, which lower a real edge and so take back part of that error. In our tests on five, that gap lay from 1.5 eV under the measured edge of absorption to 0.3 above it.", "Coordinates of k are in the reciprocal axes of the conventional cell.", "The remaining notes are on the crystal's structure and ground state.", "The gap of a halide in r²SCAN+rVV10 is typically 25 to 35% too narrow, by our tests."], "structure": {"cell": {"a": 6.716, "b": 7.014, "c": 8.988, "beta": 108.52}, "sites": [["K", "2e", 0.2046, 0.25, 0.032], ["Be", "2e", 0.8048, 0.25, 0.2233], ["Ga", "2e", 0.271, 0.25, 0.5612], ["Br", "2e", 0.5839, 0.25, 0.3544], ["Br", "2e", 0.6605, 0.25, 0.968], ["Br", "4f", 0.0175, 0.0037, 0.2912]], "relaxed_in": "r²SCAN+rVV10", "starting_structure": "a calculated one from the Alexandria database"}, "values": {"refractive_index_at_long_wavelengths": 1.91, "electronic_permittivity": 3.64, "refractive_index_at_589_nm": 1.96, "refractive_index_at_589_nm_by_polarisation": {"nearly perpendicular to the bc plane": 1.94, "along b": 1.96, "at 4° from c": 1.98}, "birefringence_at_long_wavelengths": 0.035, "birefringence_at_589_nm": 0.041, "abbe_number": 23, "onset_of_direct_absorption_at_1_per_μm_eV": 4.88, "onset_above_band_gap_eV": 0.24, "onset_of_direct_absorption_at_10_per_μm_eV": 5.1, "direct_absorption_at_589_nm_per_μm": 0, "efficiency_of_an_ideal_solar_cell_0.5_μm_thick_by_direct_absorption_percent": 0.0}, "ground_state": {"method": "r²SCAN+rVV10", "program": "dft", "energy_above_hull_meV_per_atom": 56, "magnetic_order": "none"}, "notes_on_the_results": {"notes": ["Every transition is moved up by 0.57 eV, which makes the least direct gap 4.87 eV, as in HSE06. The band gap in HSE06 is 4.64 eV, and without phonons nothing is absorbed between the two.", "The transition across r²SCAN+rVV10's least direct gap, at a point near k = (0.04, 0, 0.39), is weak: its Kane energy 2|p|²/m is 0.99 eV, as a mean over polarisations. The first transition at that point whose mean Kane energy is 1 eV or more lies 0.16 eV higher.", "Some polarisation reaches 1 per μm at 4.87 eV, and at 5.06 eV all of them do, a spread of 0.18 eV. The first polarisation lies at 3° from c and the last along b, 90° apart.", "Up to 12 eV, the mean ε₂, smoothed by 0.1 eV, has peaks of 6.1 at 5.6 eV and 4.7 at 9.1 eV."]}, "run_times": {"this_property": ["HSE06 single point with band energies (14 atoms, 18 k-points, bands at 10 k-points): 13 s on 16 vCPUs (Intel Xeon).", "r²SCAN+rVV10 single point with independent-particle optics (14 atoms, 48 k-points, 24-point k-mesh for the optics, 124 bands, k·p interpolation between the k-points): 86 s on 4 vCPUs (Intel Xeon).", "r²SCAN+rVV10 single point with independent-particle optics (14 atoms, 48 k-points, 1 k-point for the optics, 35 empty bands): 49 s on 4 vCPUs (Intel Xeon).", "Together these used 12 vCPU-minutes."]}}